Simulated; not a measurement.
{"property": "migration barrier of a dopant or an impurity", "host": "MgO", "host_structure": "rock-salt", "guest": "Cl", "defect": "interstitial Cl", "charge": 1, "unpaired_electrons": 0, "choice_of_charge": "A rough first look in r²SCAN tried the charges +1 and −1. This one was taken as the lowest of those over part of the gap. It needn't be the stable one at a given Fermi level.", "definition": "The highest point of the lowest path that was found on which the guest can travel without end in at least one direction, counted from the defect's lowest form (a form is a relaxed local minimum), at a fixed charge and spin. As for diffusion in equilibrium, the path needn't pass through that form, though a guest that starts there has to get out of it first. The guest may take a host atom's site while that atom stays beside it (within 3.3 Å for the lowest form, unless the path has a lower one, and about 4.7 Å on the way, or 0.3 Å more in the larger cell). It leaves out the energy to form the defect, and any trapping at others.", "method": "Plane-wave PAW DFT in our DFT code, on the host's r²SCAN lattice, with the supercell fixed and all atoms free. Forms were relaxed from many starts and joined by climbing-image elastic bands, in r²SCAN at 420 eV, in 128 sites with one mean-value k-point. The search then went on from its low forms and hops in 250 sites with the Γ point. In all it took 128 relaxations and 98 bands in r²SCAN. r²SCAN's barrier is from single points on the deciding structures, at 520 eV with one mean-value k-point. HSE06's adds to each of those the change from r²SCAN to HSE06 in the 128-site cell, where both relaxed the forms and the bands. HSE06 had no search of its own. The barrier has no spin polarisation. Single points at 420 eV, with the searches' k-points, then tested the lowest form and the highest saddle against r²SCAN's triplet and, if that lay under 2.5 eV above, against a start with opposite spins. Warnings about magnetism can come from those. A charged cell has a uniform background, and no correction, which would nearly cancel in a barrier. There is no zero-point, thermal, spin–orbit or added dispersion term.", "known_errors": "Against measured barriers of interstitials, r²SCAN missed 13 in covalent semiconductors, mostly silicon, by 0.11 eV on average (at worst 0.75 too low); 5 of H, Li and He in TiO₂, SnO₂ and In₂O₃ by 0.42 eV on average (at worst 1.15 too low); and 10 loosely measured ones, most in nitrides, by 0.43 eV on average (at worst 1.15 too low). HSE06 did about as well. None was of a halogen or in HfO₂, ZrO₂ or Al₂O₃, and a measured barrier can include trapping or be along a harder direction. The search can miss a lower form or path. A second one, with other random starts and twice the effort, moved 3 of 97 barriers by over 0.1 eV. VASP, on the same structures, came within 0.02 eV of 18 r²SCAN barriers of closed-shell defects in hosts with a gap, on average, and 0.11 at worst.", "migration_barrier_eV": {"r2SCAN": 2.1, "HSE06": 2.22}, "r2SCAN_barrier_is_for_travel": "in all three dimensions", "directions": {"about": "These are r²SCAN's as relaxed, and those by extent count from form A. Directions and planes are in the conventional cell, and stand for their equivalents, which together may span more dimensions than one path does. All but the lowest had a lighter search, and so are upper bounds.", "r2SCAN_barriers_by_extent_of_travel_eV": {"in all three dimensions": 2.09}, "if_it_never_rests_on_a_host_site": {"r2SCAN_barrier_eV": 0.15, "from_a_form_whose_r2SCAN_energy_is_eV": 1.94, "which_is": "Cl 0.6 Å from a site of O, with a displaced O atom 1.6 Å from it. Nearest to the guest are 1 O at 1.58 Å."}}, "path": {"about": "Structures and energies here are r²SCAN's as relaxed, before the final single points, and energies count from form A. A letter stands for all of a form's copies by symmetry, and a hop may be taken either way. Up to five of the lowest forms are listed, with those on the path. Other atoms than those named may lie well off their sites.", "forms": {"A": {"r2SCAN_energy_eV": 0.0, "is": "Cl on a site of O, with a displaced O atom 3.0 Å from it. Nearest to the guest are 6 Mg at 2.32 to 2.36 Å."}, "B": {"r2SCAN_energy_eV": 0.21, "is": "Cl on a site of O, with a displaced O atom 2.5 Å from it. Nearest to the guest are 6 Mg at 2.27 to 2.38 Å and 1 O at 2.51 Å."}, "C": {"r2SCAN_energy_eV": 1.94, "is": "Cl 0.6 Å from a site of O, with a displaced O atom 1.6 Å from it. Nearest to the guest are 1 O at 1.58 Å."}, "D": {"r2SCAN_energy_eV": 2.04, "is": "Cl 1.0 Å from a site of O. Nearest to the guest are 1 O at 1.65 Å and 1 O at 2.09 Å."}}, "hops": [{"hop": 1, "between": ["C", "C"], "largest_moves": "Cl by 2.1 Å", "r2SCAN_energies_along_it_eV": [1.94, 2.03, 2.05, 2.09, 2.05, 2.03, 1.94], "is_the_highest": true}], "a_sequence_of_hops_that_repeats": [1], "at_the_highest_saddle": "Nearest to the guest are 2 O at 1.83 Å and 2 Mg at 2.10 Å.", "r2SCAN_top_of_the_lowest_path_found_that_passes_through_A_as_relaxed_eV": 2.26}, "r2SCAN_as_relaxed_by_sites_in_the_supercell_eV": {"128": 2.08, "250": 2.09, "128, for the larger cell's form and saddle": 2.08}, "structures": {"about": "The cells are the host's r²SCAN ones. The atoms are those within 4.5 Å of the guest, in Å from it, as r²SCAN relaxed them. The saddle needn't lie beside the lowest form.", "space_group": "Fm-3m (225)", "conventional_cell_ang": [[4.204, 0.0, 0.0], [0.0, 4.204, 0.0], [0.0, 0.0, 4.204]], "supercell_ang": [[0.0, 10.511, 10.511], [10.511, 0.0, 10.511], [10.511, 10.511, 0.0]], "lowest_form": ["Cl 0.00 0.00 0.00", "Mg -0.06 -0.03 2.32", "Mg -0.03 -0.06 -2.32", "Mg 2.33 -0.25 -0.01", "Mg -0.25 2.33 0.01", "Mg -0.06 -2.36 0.00", "Mg -2.36 -0.06 0.00", "O 2.06 -0.05 2.10", "O -0.05 2.06 -2.10", "O 2.46 1.63 -0.40", "O 1.63 2.46 0.40", "O -0.05 -2.15 2.10", "O -2.15 -0.05 -2.10", "O -2.16 -0.05 2.10", "O -0.14 2.07 2.19", "O -0.06 -2.16 -2.10", "O 2.07 -0.13 -2.20", "O 2.06 -2.21 0.00", "O -2.21 2.06 0.00", "O -2.15 -2.15 0.00", "Mg 2.05 -2.17 2.12", "Mg 2.07 2.03 -2.25", "Mg -2.17 2.05 -2.12", "Mg 2.03 2.07 2.25", "Mg 2.06 -2.19 -2.14", "Mg -2.19 2.06 2.14", "Mg -2.16 -2.16 2.11", "Mg -2.16 -2.16 -2.11", "O -0.05 -0.06 4.27", "O -0.06 -0.05 -4.27", "O 4.27 -0.14 -0.01", "O -0.14 4.28 0.01", "O -0.05 -4.31 0.00", "O -4.31 -0.05 0.00"], "highest_saddle": ["Cl 0.00 0.00 0.00", "O 0.00 1.29 1.29", "O 0.00 -1.29 -1.29", "Mg 0.00 -1.48 1.48", "Mg 0.00 1.48 -1.48", "Mg -2.14 1.08 1.08", "Mg 2.14 -1.08 -1.08", "Mg 2.14 1.08 1.08", "Mg -2.14 -1.08 -1.08", "O -2.12 -1.13 1.13", "O -2.12 1.13 -1.13", "O 2.12 -1.13 1.13", "O 2.12 1.13 -1.13", "Mg 0.00 3.28 1.07", "Mg 0.00 1.07 3.28", "Mg 0.00 -3.28 -1.07", "Mg 0.00 -1.07 -3.28", "O 0.00 3.30 -1.08", "O 0.00 -1.08 3.30", "O 0.00 1.08 -3.30", "O 0.00 -3.30 1.08", "O -2.11 3.18 1.04", "O 2.11 3.18 1.04", "O -2.11 1.04 3.18", "O 2.11 1.04 3.18", "O -2.11 -1.04 -3.18", "O -2.11 -3.18 -1.04", "O 2.11 -1.04 -3.18", "O 2.11 -3.18 -1.04", "Mg -2.15 3.21 -1.06", "Mg 2.15 3.21 -1.06", "Mg 2.15 -1.06 3.21", "Mg -2.15 -1.06 3.21", "Mg -2.15 -3.21 1.06", "Mg -2.15 1.06 -3.21", "Mg 2.15 1.06 -3.21", "Mg 2.15 -3.21 1.06", "O -4.19 1.05 1.05", "O 4.19 1.05 1.05", "O -4.19 -1.05 -1.05", "O 4.19 -1.05 -1.05", "Mg -4.20 1.07 -1.07", "Mg 4.20 1.07 -1.07", "Mg -4.20 -1.07 1.07", "Mg 4.20 -1.07 1.07"]}, "warnings_in_any_run_including_those_set_aside": {"cutoff_below_recommended": "The cutoff of 420 eV is below the recommended 500 eV.", "neb_end_point": "The first end point is at least 0.098 eV higher than another geometry on the same side of the energy maximum, so the barrier from this end point is underestimated.", "barrier_in_doubt": "The path is highest at an end point, so it has no barrier, to the accuracy of force_tolerance.", "lost_moment": "An atom or the cell lost its initial magnetic moment."}, "run_times": ["a first look at one charge, with several r²SCAN relaxations side by side, in our DFT code (129 atoms): 179 s on 16 vCPUs (AMD EPYC).", "a stretch of the search, which is many r²SCAN relaxations and elastic bands, in our DFT code, 4 runs (129 to 251 atoms): 345 to 7,006 s each on 16 vCPUs (AMD EPYC).", "r²SCAN single point, in our DFT code, 2 runs (129 atoms): 30 to 35 s each on 16 vCPUs (AMD EPYC).", "r²SCAN single point, at the higher cutoff and on the finer mesh, in our DFT code, 3 runs (251 atoms): 55 to 71 s each on 16 vCPUs (AMD EPYC).", "relaxations in r²SCAN and then in HSE06, in our DFT code (129 atoms): 110 s on 16 vCPUs (AMD EPYC).", "elastic bands in r²SCAN and then in HSE06, with their ends' relaxations, in our DFT code, 2 runs (129 atoms): 688 to 716 s each on 16 vCPUs (AMD EPYC).", "HSE06 single point, in our DFT code (129 atoms): 101 s on 16 vCPUs (AMD EPYC).", "r²SCAN single points that test a closed shell against spin-polarised states, in our DFT code, 3 runs (129 to 251 atoms): 87 to 142 s each on 16 vCPUs (AMD EPYC)."]}